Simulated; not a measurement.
{"formula": "Fr2KGaCl6", "space_group": "Fm-3m", "property": "electric field gradients and quadrupole couplings", "method": {"name": "r²SCAN+rVV10", "program": "dft", "known_error": "In our tests on 74 crystals, 83 quadrupole couplings of various elements lay typically 10% from the measured ones, and within 25% four times in five, though small ones can be far off."}, "notes": ["The gradients are for atoms at rest. Vzz is the tensor's principal value of largest size. A coupling is the size of eQVzz/h, for the isotope's tabulated quadrupole moment Q (Stone, IAEA, INDC(NDS)-0833, 2021).", "The values leave out spin–orbit coupling.", "The remaining notes are on the crystal's structure and ground state.", "Nearly all the compounds of Fr from which the hull is built are copies of like elements' compounds, so a missing competing phase is likelier than usual.", "The gap of a halide in r²SCAN+rVV10 is typically 25 to 35% too narrow, by our tests."], "structure": {"cell": {"a": 10.657}, "sites": [["Fr", "8c", 0.25, 0.25, 0.25], ["K", "4a", 0, 0, 0], ["Ga", "4b", 0.5, 0.5, 0.5], ["Cl", "24e", 0.2774, 0, 0]], "relaxed_in": "r²SCAN+rVV10", "starting_structure": "a guess, made by putting other elements into another crystal's structure, with its cell estimated from like compounds, by learned potentials and a fit to DFT's volumes"}, "values": {"sites": {"Fr": {"Vzz_1e21_V_per_m2": 0.0}, "K": {"Vzz_1e21_V_per_m2": 0.0}, "Ga": {"Vzz_1e21_V_per_m2": 0.0}, "Cl": {"Vzz_1e21_V_per_m2": 12.6, "asymmetry": 0.0, "Vzz_axis": "along ⟨100⟩ (towards a neighbouring Ga)", "isotope": "35Cl", "quadrupole_coupling_size_MHz": 24.8, "highest_NQR_line_MHz": 12.4}}}, "ground_state": {"method": "r²SCAN+rVV10", "program": "dft", "energy_above_hull_meV_per_atom": 10, "magnetic_order": "none"}, "notes_on_the_results": {"notes": ["Among the atoms of Cl, Vzz lies along 3 different directions.", "By Löwdin's projections, Cl's p orbital along the axis of Vzz holds 1.70 electrons, and the two across it 1.94 each on average. These counts move charge from anions to cations, so they compare only between sites with like neighbours, and to about 0.03 electron. In our tests such counts followed large changes of a gradient, but not always those of about 10%."]}, "run_times": {"this_property": ["r²SCAN+rVV10 single point with electric field gradients (10 atoms, 5×5×5 k-mesh): 27 s on 4 vCPUs (Intel Xeon).", "r²SCAN+rVV10 single point (10 atoms, 5×5×5 k-mesh): 40 s on 4 vCPUs (Intel Xeon).", "Together these used 4.5 vCPU-minutes."]}}